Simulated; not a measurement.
{"formula": "CsK2MnBr5", "space_group": "I4/mcm", "property": "band gap", "method": {"name": "HSE06, without phonons or spin–orbit coupling", "program": "dft"}, "notes": ["Excitations within a partly filled d shell can absorb light far below this gap.", "Coordinates of k are in the reciprocal axes of the conventional cell.", "The remaining notes are on the crystal's structure and ground state.", "r²SCAN+U+rVV10 can choose the wrong magnetic order, or give one to a crystal that really has none."], "structure": {"cell": {"a": 8.958, "c": 15.024}, "sites": [["Cs", "4a", 0, 0, 0.25], ["K", "8h", 0.1578, 0.6578, 0], ["Mn", "4b", 0, 0.5, 0.25], ["Br", "4c", 0, 0, 0], ["Br", "16l", 0.1508, 0.6508, 0.3567]], "relaxed_in": "r²SCAN+U+rVV10 (U = 1.7 eV on Mn)", "starting_structure": "a calculated one from the Alexandria database"}, "values": {"band_gap_eV": 4.81, "gap_type": "indirect", "valence_top_at": "zone-boundary point k = (0, 0, 1)", "conduction_bottom_at": "Γ", "least_direct_gap_eV": 4.94, "least_direct_gap_at": "Γ", "sizes_of_the_largest_moments_within_atomic_spheres_μB": {"Mn": 4.4}}, "ground_state": {"method": "r²SCAN+U+rVV10", "program": "dft", "energy_above_hull_meV_per_atom": 23, "band_gap_eV": 4.14, "magnetic_order": "antiferromagnetic"}, "notes_on_the_results": {"on_the_method": {"known_error": "We have no test on such salts of divalent manganese, and in our tests on ten ionic halides without moments, to which it gave 4 to 6 eV, HSE06 was 1.1 to 2.6 eV narrower than the measured band gap."}}, "run_times": {"this_property": ["HSE06 single point with band energies (18 atoms, 16 k-points, bands at 3 k-points, spin-polarised): 1.7 min on 16 vCPUs (Intel Xeon)."]}}